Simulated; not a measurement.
{"formula": "RbInGa2Br8", "space_group": "P-3", "property": "electric field gradients and quadrupole couplings", "method": {"name": "r²SCAN+rVV10", "program": "dft", "known_error": "In our tests on 74 crystals, 83 quadrupole couplings of various elements lay typically 10% from the measured ones, and within 25% four times in five, though small ones can be far off."}, "notes": ["The gradients are for atoms at rest. Vzz is the tensor's principal value of largest size. A coupling is the size of eQVzz/h, for the isotope's tabulated quadrupole moment Q (Stone, IAEA, INDC(NDS)-0833, 2021). A site's number counts its element's sites in the structure's order.", "Spin–orbit coupling is left out, which can move the gradients at and beside In. In our tests it moved some heavy elements' by next to nothing, and Bi's in Bi₂Se₃ by over half.", "The remaining notes are on the crystal's structure and ground state.", "The gap of a halide in r²SCAN+rVV10 is typically 25 to 35% too narrow, by our tests."], "structure": {"cell": {"a": 6.743, "c": 10.759}, "sites": [["Rb", "1a", 0, 0, 0], ["In", "1b", 0, 0, 0.5], ["Ga", "2d", "1/3", "2/3", 0.2194], ["Br", "2d", "1/3", "2/3", 0.0028], ["Br", "6g", -0.0017, 0.3437, 0.2883]], "relaxed_in": "r²SCAN+rVV10", "starting_structure": "a calculated one from the Alexandria database"}, "values": {"sites": {"Rb": {"Vzz_1e21_V_per_m2": 0.179, "asymmetry": 0.0, "isotope": "87Rb", "quadrupole_coupling_size_MHz": 0.577, "highest_NQR_line_MHz": 0.288}, "In": {"Vzz_1e21_V_per_m2": -3.08, "asymmetry": 0.0, "isotope": "115In", "quadrupole_coupling_size_MHz": 57.4, "highest_NQR_line_MHz": 9.57}, "Ga": {"Vzz_1e21_V_per_m2": -0.48, "asymmetry": 0.0, "isotope": "69Ga", "quadrupole_coupling_size_MHz": 2.0, "highest_NQR_line_MHz": 0.998}, "Br1": {"Vzz_1e21_V_per_m2": 37.2, "asymmetry": 0.0, "Vzz_axis": "along c (towards a neighbouring Ga)", "isotope": "79Br", "quadrupole_coupling_size_MHz": 278, "highest_NQR_line_MHz": 139}, "Br2": {"Vzz_1e21_V_per_m2": 36.4, "asymmetry": 0.07, "Vzz_axis": "towards a neighbouring Ga", "isotope": "79Br", "quadrupole_coupling_size_MHz": 272, "highest_NQR_line_MHz": 136}}}, "ground_state": {"method": "r²SCAN+rVV10", "program": "dft", "energy_above_hull_meV_per_atom": 26, "magnetic_order": "none"}, "notes_on_the_results": {"notes": ["By Löwdin's projections, Br1's p orbital along the axis of Vzz holds 1.56 electrons, and the two across it 1.91 each on average; Br2's p orbital along the axis of Vzz holds 1.55 electrons, and the two across it 1.89 each on average. These counts move charge from anions to cations, so they compare only between sites with like neighbours, and to about 0.03 electron. In our tests such counts followed large changes of a gradient, but not always those of about 10%."]}, "run_times": {"this_property": ["r²SCAN+rVV10 single point with electric field gradients (12 atoms, 150 k-points): 11 s on 16 vCPUs (Intel Xeon).", "r²SCAN+rVV10 single point (12 atoms, 150 k-points): 25 s on 16 vCPUs (Intel Xeon).", "Together these used 9.6 vCPU-minutes."]}}